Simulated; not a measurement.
{"formula": "La2O2S", "space_group": "P-3m1", "property": "relaxed structure and ground state", "method": {"name": "RPBE", "program": "dft", "in_general": "The crystal is relaxed with density functional theory in a plane-wave PAW code, using RPBE, a GGA functional, with spin. DFT starts from a learned potential's guess (PET-MAD or PET-OMat) where that lies near the starting structure, and from the starting structure too where the guess goes far. A few collinear magnetic orders are tried wherever a moment survives, and the relaxation keeps the starting symmetry unless such an order lowers it. All this is at 0 K, for perfectly ordered crystals, without zero-point energy, spin–orbit coupling, a Hubbard U or long-range dispersion forces."}, "values": {"volume_Å3_per_atom": 20.48, "density_g_per_cm3": 5.54, "formation_energy_eV_per_atom": -3.031, "band_gap_eV": 3.16, "least_direct_gap_eV": 3.26, "magnetic_order": "none"}, "structure": {"cell": {"a": 4.101, "c": 7.028}, "sites": [["La", "2d", "1/3", "2/3", 0.2809], ["O", "2d", "1/3", "2/3", 0.6278], ["S", "1a", 0, 0, 0]], "relaxed_in": "RPBE", "starting_structure": "a measured one from the Crystallography Open Database", "before_relaxation": {"space_group": "P-3m1", "cell": {"a": 4.049, "c": 6.939}, "sites": [["La", "2d", "1/3", "2/3", 0.2793], ["O", "2d", "1/3", "2/3", 0.6287], ["S", "1a", 0, 0, 0]]}}, "measured": ["Measured at an unlisted temperature: a = 4.049 Å and c = 6.939 Å (Morosin, Acta Crystallographica B 29, 2647, 1973; COD 2106402). The relaxed volume is 3.9% larger. In the measured cell, the relaxed fractional coordinates put every atom within 0.02 Å of its measured place."], "notes_on_the_results": {"notes": ["Relaxed La₂O₂S: space group P-3m1, 5 atoms in the primitive cell, 20.48 Å³ per atom, 5.54 g/cm³", "Neighbours: La has 4 O (1 at 2.44 and 3 at 2.45 Å) and 3 S at 3.08 Å. O has 4 La (1 at 2.44 and 3 at 2.45 Å). S has 6 La at 3.08 Å. The shortest La–La distance is 3.88 Å.", "Formation energy: −3.031 eV per atom, from double hcp La (space group P6_3/mmc), O₂ molecules and orthorhombic S₈ (space group Fddd).", "Magnetism: no moments survive from a start with parallel spins.", "Band gap (RPBE): 3.16 eV, indirect, from A to Γ. The least direct gap is 3.26 eV, at Γ."]}, "run_times": {"this_calculation": ["RPBE single point, 2 runs (5 atoms): 4 s (450 k-points) and 6 s (144 k-points, spin-polarised) on 4 vCPUs (AMD EPYC).", "RPBE relaxation (5 atoms, 144 k-points, 6 steps): 6 s on 4 vCPUs (Intel Xeon).", "RPBE single point with band energies, 3 runs (5 atoms, 144 k-points): from 5 s (bands at 82 k-points) to 5 s (bands at 9 k-points) on 4 vCPUs, summing to 15 s.", "Together these used 2.1 vCPU-minutes."]}}